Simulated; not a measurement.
{"formula": "Na2GeS3", "space_group": "P2_1/c", "property": "lattice thermal conductivity", "of": {"temperature_K": 600}, "method": {"name": "the phonons' Boltzmann equation with three-phonon, four-phonon and isotope scattering, and wave-like tunnelling between branches, on forces from r²SCAN", "program": "The DFT code, phono3py 4.13 and FourPhonon 1.3, with our own scripts for the force constants", "known_error": "In our tests near 300 K, some in PBEsol, crystals that were too anharmonic for this method or had imaginary modes came out at 0.3 to 4 times the measured value."}, "notes": ["The crystal is taken as perfectly ordered, and any mixing of its elements on one kind of site, as in a solid solution, would usually lower the conductivity, and greatly if their masses differ widely.", "An element's sites are numbered in the order in which the structure lists them.", "Wavevectors q are in the reciprocal axes of the conventional cell.", "The remaining notes are on the crystal's structure and ground state.", "The gap in r²SCAN is typically 20 to 30% too narrow, by our tests."], "caution": "Some of these results are doubtful; see the notes after them.", "values": {"conductivity_W_per_m_K": null}, "structure": {"cell": {"a": 6.878, "b": 15.345, "c": 5.821, "beta": 113.61}, "sites": [["Na", "4e", 0.0499, 0.1671, 0.0155], ["Na", "4e", 0.2804, 0.5312, 0.1645], ["Ge", "4e", 0.4503, 0.1708, 0.6468], ["S", "4e", 0.115, 0.1435, 0.5485], ["S", "4e", 0.326, 0.5671, 0.6717], ["S", "4e", 0.4805, 0.6925, 0.1996]], "relaxed_in": "r²SCAN", "starting_structure": "a calculated one from the Materials Project"}, "ground_state": {"method": "r²SCAN", "program": "dft", "energy_above_hull_meV_per_atom": 0, "magnetic_order": "none"}, "notes_on_the_results": {"notes": ["The conductivity isn't settled, since at 600 K the calculated widths of its phonons are on average 14.4% of their frequencies, and we trust this perturbation theory only up to 8%. Without four-phonon scattering, whose calculated rates are unsure once they are so high, the mean width would be 9.4%. The fitted force constants give no imaginary phonon.", "The solution itself came to 0.63 W/(m K), as a mean over directions. That and the figures below may be far off, and count as no values. In our tests, crystals that were too anharmonic mostly came out at 0.4 to 0.9 times their measured conductivities, but CuI at 4 times. The force constants were fitted to the forces in 70 randomly displaced supercells, with Born charges found by perturbation theory with r²SCAN.", "By direction, the solution came to 0.62 W/(m K) along a, 0.53 along b and 0.72 along c.", "The heat capacity is 1.72 MJ/(m³ K). In displacements as large as classical thermal motion's, the cubic forces are 29% of the harmonic ones. The strongest bonds set that figure, which says little of a loosely held atom. Over all the modes, most of which carry little heat, the phonons' widths are on average 14.4% of their frequencies, and would be 9.4% without four-phonon scattering. Four-phonon collisions make 22% of the scattering of those that carry the heat.", "Half of the heat is carried by phonons below 32 cm⁻¹, and nine tenths below 156, in a spectrum that reaches 452 and whose widest gap runs from 241 to 318. Half is carried by free paths of over 6.2 nm, in modes that hold 0.53% of the heat capacity. Half is carried by phonons that are faster than 2.1 km/s, and half by those that live longer than 2.8 ps. These medians follow whichever modes still carry the heat, so more scattering can raise them.", "By frequency, in steps of 50 cm⁻¹ from zero, the shares of the heat are 71, 16, 3, 1, 1, 0, 2 and 2%, with 3% above 400. By branch, counted from the lowest at each wavevector, the first 6 carry 23, 30, 13, 6, 6 and 2%, and the other 66 together 21%.", "These are the 8 modes with the largest shares of the heat on this mesh of 243 wavevectors, each with its number of equivalent wavevectors, its frequency, speed and lifetime, and their joint share: branch 2 at q = (1/9, 0, 0), ×2, 12 cm⁻¹, 2.0 km/s, 68 ps, 6.7%; branch 1 at q = (1/9, 1/3, 0), ×4, 20 cm⁻¹, 2.2 km/s, 15 ps, 4.2%; branch 2 at q = (0, 1/3, 0), ×2, 17 cm⁻¹, 2.2 km/s, 21 ps, 4.0%; branch 3 at q = (1/9, 0, 0), ×2, 23 cm⁻¹, 3.7 km/s, 8.6 ps, 3.0%; branch 2 at q = (1/9, 0, −1/9), ×2, 16 cm⁻¹, 2.6 km/s, 12 ps, 2.4%; branch 1 at q = (1/9, 0, −1/9), ×2, 15 cm⁻¹, 2.3 km/s, 15 ps, 2.4%; branch 1 at q = (0, 0, 1/9), ×2, 16 cm⁻¹, 2.6 km/s, 11 ps, 2.3%; branch 2 at q = (1/9, 1/3, 0), ×4, 22 cm⁻¹, 2.4 km/s, 7.0 ps, 2.2%. The modes nearest Γ also stand for the longer waves that the mesh misses, so their shares, and those of the lowest frequencies, depend on the mesh. The four-phonon rates are sampled at random, so the lifetime and share of a mode that is scattered mostly that way can be far off.", "It would be 17% higher without four-phonon scattering, the same with one isotope of each element, and the same by relaxation times, which treat every collision as resisting the flow. Tunnelling between modes gives 44% of it, or 0.27 W/(m K), which is left out of the shares of the heat above. Our own correction for the longest sound waves, which phono3py's mesh samples poorly, gives 10% of the conductivity. In grains of 100 nm, whose walls scatter every phonon, it is 0.57 W/(m K), or 90% as much. That includes 0.27 W/(m K) of tunnelling, which was calculated again with the walls' scattering added to the modes' widths. Of the heat in those grains, tunnelling aside, half is carried below 38 cm⁻¹ and nine tenths below 214, and the lowest three branches carry 60%. With tunnelling, the conductivity within such a grain is 0.56 W/(m K) along a, 0.49 along b and 0.69 along c. Tunnelling isn't calculated again for the mean values without four-phonon scattering and with one isotope of each element, but is held at 0.27 W/(m K).", "By the fitted force constants, the lowest optical mode at Γ is 32 cm⁻¹, with 51% of its kinetic energy on S (29% on S3 and 12% on S1), 36% on Ge and 13% on Na (12% on Na1); and the lowest mode of the waves that double the cell, at q = (0, 1/2, 0), is 19 cm⁻¹, with 46% of its kinetic energy on S (17% on S3 and 15% on S1), 32% on Ge and 23% on Na (14% on Na1). Under 40 cm⁻¹ the fit can be off by tens of cm⁻¹, and can hide a weak instability. A mode can be low because its atoms are heavy, so these shares needn't show which atom is held most loosely.", "At 600 K its phonons are strongly damped. Heat then also shifts their frequencies, which is left out, and can change the value by a third or more.", "A separate calculation of its harmonic spectrum, by frozen waves, found no imaginary mode at its own wavevectors.", "The remaining notes are on the crystal's structure and ground state.", "Learned potentials relaxed some other structures of this formula and put them higher, and DFT didn't calculate them, so one may still be lower."]}, "run_times": {"this_property": ["Drawing of randomly displaced supercells: 2 s on 4 vCPUs (AMD EPYC).", "r²SCAN single point, 74 runs: from 8 s (72 atoms, 3 k-points) to 41 s (120 atoms, 2×2×2 k-mesh) on 16 vCPUs (AMD EPYC), summing to 20 min.", "r²SCAN DFPT permittivity and Born charges with their ground state (24 atoms, 20 k-points, further k-points of its own for the field's response): 36 s on 16 vCPUs (AMD EPYC).", "phono3py and FourPhonon, phonon Boltzmann transport with three-phonon scattering and randomly sampled four-phonon processes, after a fit of force constants to given forces (24 atoms, 243 three-phonon q-points): 5.8 min on 16 vCPUs (AMD EPYC).", "Together these used 6.9 vCPU-hours."]}}